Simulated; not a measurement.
{"material": "amorphous SiO₂/largely crystalline HfO₂ with an oxide layer of 50% Al and 50% Dy", "family": "dipole layers between amorphous silica and largely crystalline hafnia", "design": {"dopant": "Al", "codopant": "Dy", "share": 50}, "added_cations_1e14_per_cm2": {"Al": 3.63, "Dy": 3.63}, "method": "Learned potentials made this structure. NEP89 quenched the two films, and PET-MAD relaxed them, and then, with every mass set to 25 u, melted the middle of the stack at 5000 K, held it at 3200 K for 4.5 ps, cooled it to 1400 K in 9 ps and then to 100 K, and relaxed it. r²SCAN in our DFT code at 500 eV (PAW, Γ point, dipole correction) then relaxed it for up to 12 steps, towards 0.12 eV/Å. Atoms tagged 0 stayed where the potentials put them, and those tagged 2 moved as one body. The undoped stacks' and crystalline oxides' values were calculated beforehand in our DFT code, with the same PAW files. A threshold shift is the vacuum step of a blank, which is the same stack with a layer of HfO₂, less this stack's. The learned potential is poor for open 4f shells, so it melted Y in place of Dy, and only the DFT relaxation tells the two apart. There Dy is trivalent, with its 4f electrons held in the core, so their levels are left out of the gap.", "check_against_measurements": "This method missed its check: for six elements, differences between mean shifts were 0.32 V off, where 0.25 was allowed and predicting no change gives 0.44. That supports a large change's direction, and not its size. The other quantities are unchecked. Measured with Al alone, in other stacks: +40 mV for each 10¹⁴/cm² (Suarez-Segovia et al., IEEE Electron Device Letters), and +0.12 V for 0.56 nm of its oxide (Zheng et al., IEEE Transactions on Electron Devices, 2022). Measured with Dy alone, in other stacks: about −0.25 V from a 1 nm cap, of which an unknown share reached the interface (Van Elshocht et al., Journal of Vacuum Science and Technology B 27, 209, 2009).", "limits": "There is no silicon channel, gate metal or fixed charge, and the layer was put at the interface by hand. The potentials have no explicit long-range electrostatics. PET-MAD's energies favour large dipoles more than r²SCAN's do, so it probably exaggerates differences between layers. The slab's free faces can set its gap. The melt's height is fixed by an assumed volume for each oxide, which the added thickness mostly repeats.", "note": "This is one small glass. Its step scatters from glass to glass by 0.6 to 1.2 V, depending on the layer, so only the mean of many is a prediction. A state's shares are as our DFT code divides it among the atoms, and another division would give other shares.", "caution": "Some of these results are doubtful; see the notes after them.", "zero_of_the_shifts": "The blank only adds HfO₂ to HfO₂, which should shift nothing, yet its vacuum step lies 0.26 ± 0.05 V from that of the stack with no layer, for an unknown cause. So the zero of these shifts is unsure by about that much, and those from the blank were mostly more negative than the measured ones. This layer's mean shift is negative from the blank and positive from the stack with no layer, so the calculation doesn't show which way it moves a threshold.", "threshold_shift_of_all_cells_V": {"mean": -0.203, "standard_error": 0.077, "cells": 127, "mean_from_the_stack_with_no_layer": 0.067}, "r2SCAN": {"vacuum_step_hafnia_less_silica_eV": -0.563, "slab_gap_eV": 3.703, "highest_filled_state_shares": {"O": 0.95, "Si": 0.0, "Hf": 0.05, "Al": 0.0, "Dy": 0.0}, "lowest_empty_state_shares": {"O": 0.47, "Si": 0.02, "Hf": 0.49, "Al": 0.01, "Dy": 0.02}, "threshold_shift_V": -0.436, "largest_force_left_eV_per_angstrom": 0.099, "dopants": {"Al": {"effective_coordination_number": 4.09, "oxygen_bond_angstrom": 1.801, "share_of_its_oxygens_on_Si": 0.38, "share_of_its_oxygens_on_Hf": 0.5}, "Dy": {"effective_coordination_number": 4.87, "oxygen_bond_angstrom": 2.219, "share_of_its_oxygens_on_Si": 0.56, "share_of_its_oxygens_on_Hf": 0.56}}, "Si_O_Si_bridges": 39, "oxygens_on_one_Si": 18, "O_O_bonds": 0}, "structure_from_the_learned_potentials": {"cell_angstrom": [10.5, 10.5, 29.0], "elements": "O O Si Si Si Si O Si O O O Si O O O O O O O O Si Si Si Si O O O O O O O Si O O O O O O Si O Si O O O Si Si Si Si O O Si Si Si O O O Si O O O O O O Si Si Si O O O O O O Hf O O O Hf O Hf O O Hf Hf O Hf O O O O Hf O Hf Hf O O O O O O O O O O O O O O O O Hf O O Hf Hf O Hf O O O O Hf Hf Hf O Hf Hf Hf Hf O O O O O O Hf O O O O Hf Hf O O Hf O O Al Dy O Dy Al O O O O O O Dy O Al O Dy Al O", "tags": "01000011111001110101001001000010001001101101101111101111101100010011000011211122222122212221112211222121211111121222211212121221121122211211212111111111111111111111", "positions_angstrom": [[1.488, 1.186, 7.139], [3.905, 1.341, 10.415], [5.208, 3.607, 6.483], [2.001, 6.512, 8.704], [0.108, 1.765, 7.833], [2.524, 10.424, 6.913], [8.849, 2.744, 11.33], [1.228, 0.474, 13.193], [3.044, 3.145, 12.29], [1.487, 6.314, 14.346], [1.014, 1.111, 14.594], [10.142, 4.735, 8.133], [2.964, 9.984, 8.432], [8.714, 7.887, 10.659], [7.402, 4.946, 15.434], [4.289, 8.851, 12.716], [0.076, 7.246, 5.339], [7.711, 7.468, 13.196], [6.92, 10.474, 6.351], [6.754, 1.799, 15.022], [5.449, 0.636, 6.685], [6.545, 5.991, 6.625], [4.753, 5.691, 11.805], [3.738, 6.014, 6.348], [5.057, 3.62, 8.099], [6.785, 3.849, 10.037], [7.717, 6.801, 5.869], [5.443, 2.107, 6.006], [2.614, 6.814, 5.515], [1.752, 9.341, 5.981], [2.12, 7.182, 10.134], [5.653, 4.68, 9.163], [9.348, 0.839, 7.324], [1.266, 7.563, 7.708], [6.701, 9.4, 11.136], [9.539, 5.99, 7.313], [3.376, 6.123, 7.933], [4.442, 9.299, 10.182], [8.262, 4.114, 10.586], [9.103, 8.836, 6.454], [5.24, 1.622, 14.519], [0.096, 1.759, 9.47], [10.342, 3.314, 7.353], [0.342, 1.056, 11.99], [5.836, 4.207, 19.047], [9.23, 7.217, 6.268], [3.804, 1.772, 11.988], [5.264, 8.676, 11.423], [4.588, 5.03, 10.316], [9.201, 4.481, 9.384], [9.779, 1.432, 10.836], [4.172, 0.146, 9.31], [10.381, 6.061, 14.089], [4.333, 2.93, 14.933], [8.221, 5.34, 11.667], [10.179, 6.896, 12.612], [8.586, 6.948, 12.007], [7.96, 9.428, 8.548], [2.871, 0.681, 12.816], [8.876, 0.126, 10.64], [6.523, 4.466, 6.057], [3.907, 4.44, 5.92], [3.986, 0.092, 6.166], [8.03, 9.32, 10.195], [1.427, 7.761, 6.091], [8.323, 10.082, 7.122], [9.253, 2.565, 15.201], [5.279, 4.779, 13.045], [5.176, 6.732, 6.158], [1.083, 5.178, 8.744], [6.45, 5.825, 8.275], [5.37, 0.556, 8.305], [7.918, 2.352, 19.678], [7.93, 9.597, 17.112], [7.616, 4.354, 21.838], [9.122, 0.492, 19.975], [4.31, 0.937, 19.197], [2.464, 8.374, 19.937], [7.617, 8.135, 23.217], [0.621, 6.888, 21.636], [4.116, 4.36, 21.848], [5.867, 5.47, 22.122], [4.114, 8.138, 23.223], [9.603, 5.778, 19.947], [5.867, 0.226, 22.13], [0.616, 4.359, 21.848], [9.366, 1.589, 23.61], [6.306, 8.051, 19.311], [2.365, 1.594, 23.617], [4.116, 2.89, 23.241], [5.866, 1.591, 23.608], [0.548, 7.898, 19.518], [7.524, 9.682, 19.036], [2.36, 5.649, 19.922], [2.366, 9.286, 23.654], [2.366, 4.038, 23.661], [1.837, 3.514, 15.381], [9.898, 4.596, 13.812], [9.363, 4.034, 23.659], [0.619, 9.613, 21.838], [4.109, 1.641, 21.654], [0.488, 9.63, 18.66], [2.365, 6.844, 23.601], [4.556, 0.173, 14.98], [7.615, 1.636, 21.652], [5.64, 2.76, 19.681], [4.956, 4.497, 17.724], [3.587, 5.447, 15.646], [9.873, 2.943, 19.504], [3.205, 4.375, 13.871], [4.607, 9.889, 17.97], [4.104, 6.889, 21.637], [8.453, 0.962, 16.195], [0.618, 8.136, 23.222], [5.868, 9.282, 23.649], [2.366, 0.232, 22.135], [7.616, 9.609, 21.831], [1.059, 6.831, 17.819], [3.082, 8.72, 15.486], [4.114, 9.613, 21.838], [0.497, 1.041, 19.075], [0.616, 2.889, 23.242], [3.312, 3.477, 16.884], [9.367, 6.839, 23.589], [0.428, 4.57, 18.887], [9.366, 5.47, 22.121], [2.366, 5.476, 22.126], [3.774, 7.057, 19.572], [6.058, 0.254, 20.058], [5.869, 4.036, 23.66], [1.9, 3.37, 18.245], [2.391, 0.753, 19.843], [5.864, 6.842, 23.588], [0.618, 1.641, 21.655], [7.616, 2.887, 23.238], [3.885, 7.116, 17.535], [7.559, 1.387, 18.055], [9.365, 9.279, 23.647], [10.01, 4.606, 17.186], [7.69, 6.604, 19.422], [9.368, 0.226, 22.131], [10.466, 1.426, 17.12], [7.614, 6.883, 21.634], [2.332, 6.997, 16.276], [3.254, 5.942, 12.45], [5.652, 5.581, 19.956], [3.37, 9.693, 13.94], [5.693, 6.12, 16.289], [5.203, 1.63, 12.842], [1.824, 7.511, 12.136], [0.449, 2.4, 15.649], [7.718, 6.579, 17.384], [7.463, 4.296, 18.883], [5.516, 7.072, 11.404], [5.803, 8.192, 15.708], [8.763, 10.24, 14.723], [8.925, 8.23, 19.537], [7.971, 8.396, 15.211], [9.597, 6.742, 15.347], [4.623, 9.316, 16.361], [1.543, 9.362, 13.325], [7.938, 3.602, 13.904], [8.759, 5.512, 16.43], [4.056, 1.848, 17.478]]}, "structure_after_r2SCAN": {"cell_angstrom": [10.5, 10.5, 29.0], "elements": "O O Si Si Si Si O Si O O O Si O O O O O O O O Si Si Si Si O O O O O O O Si O O O O O O Si O Si O O O Si Si Si Si O O Si Si Si O O O Si O O O O O O Si Si Si O O O O O O Hf O O O Hf O Hf O O Hf Hf O Hf O O O O Hf O Hf Hf O O O O O O O O O O O O O O O O Hf O O Hf Hf O Hf O O O O Hf Hf Hf O Hf Hf Hf Hf O O O O O O Hf O O O O Hf Hf O O Hf O O Al Dy O Dy Al O O O O O O Dy O Al O Dy Al O", "tags": "01000011111001110101001001000010001001101101101111101111101100010011000011211122222122212221112211222121211111121222211212121221121122211211212111111111111111111111", "positions_angstrom": [[1.488, 1.186, 7.139], [3.918, 1.398, 10.317], [5.208, 3.607, 6.483], [2.001, 6.512, 8.704], [0.108, 1.765, 7.833], [2.524, 10.424, 6.913], [8.854, 2.739, 11.283], [1.328, 0.617, 13.168], [3.186, 3.271, 12.138], [1.7, 6.451, 14.152], [1.292, 1.389, 14.51], [10.142, 4.735, 8.133], [2.964, 9.984, 8.432], [8.723, 7.885, 10.583], [7.713, 4.958, 15.25], [4.344, 8.891, 12.647], [0.076, 7.246, 5.339], [7.838, 7.438, 13.145], [6.92, 10.474, 6.351], [7.002, 1.886, 14.734], [5.449, 0.636, 6.685], [6.545, 5.991, 6.625], [4.906, 5.806, 11.751], [3.738, 6.014, 6.348], [5.057, 3.62, 8.099], [6.769, 3.85, 10.058], [7.717, 6.801, 5.869], [5.443, 2.107, 6.006], [2.614, 6.814, 5.515], [1.752, 9.341, 5.981], [2.15, 7.205, 10.111], [5.653, 4.68, 9.163], [9.348, 0.839, 7.324], [1.266, 7.563, 7.708], [6.767, 9.511, 11.124], [9.539, 5.99, 7.313], [3.376, 6.123, 7.933], [4.485, 9.312, 10.159], [8.264, 4.111, 10.55], [9.103, 8.836, 6.454], [5.451, 1.716, 14.33], [0.126, 1.783, 9.457], [10.342, 3.314, 7.353], [0.41, 1.176, 11.976], [6.294, 4.469, 18.645], [9.23, 7.217, 6.268], [3.903, 1.872, 11.873], [5.358, 8.742, 11.384], [4.626, 5.114, 10.299], [9.153, 4.462, 9.323], [9.83, 1.448, 10.828], [4.172, 0.146, 9.31], [10.61, 6.111, 13.889], [4.546, 3.04, 14.741], [8.323, 5.341, 11.622], [10.328, 6.981, 12.452], [8.71, 6.959, 11.936], [7.96, 9.428, 8.548], [2.975, 0.782, 12.689], [8.997, 0.103, 10.621], [6.523, 4.466, 6.057], [3.907, 4.44, 5.92], [3.986, 0.092, 6.166], [8.083, 9.345, 10.182], [1.427, 7.761, 6.091], [8.323, 10.082, 7.122], [9.502, 2.724, 14.981], [5.48, 4.948, 13.002], [5.176, 6.732, 6.158], [1.083, 5.178, 8.744], [6.45, 5.825, 8.275], [5.37, 0.556, 8.305], [8.329, 2.605, 19.31], [8.28, 9.764, 16.856], [8.086, 4.615, 21.458], [9.563, 0.755, 19.619], [4.729, 1.132, 18.912], [2.921, 8.609, 19.602], [8.087, 8.396, 22.837], [1.092, 7.15, 21.256], [4.587, 4.621, 21.468], [6.337, 5.732, 21.742], [4.585, 8.399, 22.843], [9.998, 5.992, 19.59], [6.337, 0.488, 21.75], [1.087, 4.62, 21.468], [9.836, 1.85, 23.23], [6.708, 8.311, 19.038], [2.836, 1.855, 23.237], [4.586, 3.151, 22.861], [6.337, 1.852, 23.228], [0.996, 8.219, 19.205], [7.976, 9.94, 18.773], [2.898, 5.888, 19.514], [2.837, 9.548, 23.274], [2.837, 4.3, 23.281], [2.099, 3.746, 15.258], [10.228, 4.633, 13.543], [9.833, 4.296, 23.279], [1.09, 9.874, 21.458], [4.579, 1.902, 21.274], [0.955, 9.928, 18.348], [2.835, 7.105, 23.221], [4.763, 0.301, 14.818], [8.085, 1.898, 21.272], [6.133, 3.057, 19.357], [5.325, 4.751, 17.383], [3.846, 5.589, 15.437], [10.273, 3.228, 19.234], [3.338, 4.469, 13.725], [4.866, 10.016, 17.783], [4.575, 7.15, 21.257], [8.765, 1.084, 15.9], [1.089, 8.398, 22.842], [6.339, 9.543, 23.269], [2.837, 0.493, 21.755], [8.087, 9.87, 21.451], [1.388, 7.006, 17.562], [3.276, 8.866, 15.303], [4.585, 9.875, 21.458], [0.948, 1.37, 18.795], [1.086, 3.15, 22.862], [3.676, 3.644, 16.694], [9.838, 7.1, 23.209], [0.875, 4.821, 18.613], [9.837, 5.731, 21.741], [2.836, 5.738, 21.746], [4.316, 7.409, 19.204], [6.51, 0.525, 19.71], [6.34, 4.297, 23.28], [2.222, 3.386, 18.041], [2.836, 0.968, 19.562], [6.335, 7.103, 23.208], [1.088, 1.902, 21.275], [8.087, 3.148, 22.858], [4.3, 7.443, 17.132], [7.922, 1.575, 17.738], [9.835, 9.541, 23.267], [10.438, 4.721, 16.882], [8.106, 6.863, 19.053], [9.838, 0.487, 21.751], [10.712, 1.647, 16.907], [8.085, 7.144, 21.254], [2.611, 7.127, 16.02], [3.421, 6.072, 12.373], [6.15, 5.831, 19.573], [3.527, 9.885, 13.848], [5.996, 6.226, 15.734], [5.333, 1.72, 12.651], [2.025, 7.69, 12.103], [0.673, 2.704, 15.53], [8.013, 6.806, 17.019], [7.912, 4.537, 18.372], [5.676, 7.16, 11.306], [6.12, 8.354, 15.412], [9.14, 10.33, 14.451], [9.362, 8.464, 19.185], [8.316, 8.496, 15.064], [9.834, 6.768, 15.141], [4.852, 9.235, 16.252], [1.63, 9.517, 13.309], [8.192, 3.673, 13.675], [9.028, 5.545, 16.273], [4.552, 2.071, 17.22]]}, "notes_on_the_results": {"known_limit": "Where our DFT code holds a lanthanide's 4f shell in the core, it uses pslibrary's PAW files with an added f projector. That projector was set by agreement with VASP, so a repeat in VASP isn't wholly independent. "}, "run_times": ["melt and quench of 2 cells with the learned potential PET-MAD, 64 runs (164 atoms): 2,225 to 6,183 s each on 4 vCPUs (AMD EPYC, Intel Xeon).", "r²SCAN relaxation in our DFT code, 128 runs (164 atoms): 113 to 864 s each on 16 vCPUs (AMD EPYC, Intel Xeon).", "HSE06 single point in our DFT code, 4 runs (164 atoms): 510 to 821 s each on 16 vCPUs (AMD EPYC, Intel Xeon)."]}